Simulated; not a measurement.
{"formula": "Sc3Ga2", "space_group": "P4/mbm", "property": "orbital make-up of the electronic states", "method": {"name": "r²SCAN, with Löwdin's projections of the states", "program": "our DFT code", "known_error": "In our tests on 61 crystals, our DFT code and VASP agreed within 0.05 eV on a centre and 1 point on a share nine times in ten, but another choice of orbitals often changes a share by 10 to 60% of itself, and typically moves a centre by 0.1 eV, or by 0.3 for an early metal's d and 0.7 for a metal's p."}, "notes": ["Our DFT code projects the states on free atoms' orbitals, made orthogonal by Löwdin's method, and our own script averages over energy, so counts and shares are approximate.", "A shell's centre is the mean energy of the middle 80% of its filled states, over all its element's atoms, and its marks are the means around their 10% and 90% points. Its count includes its share of the bonds, so a formally empty shell has one too.", "Energies are from the Fermi level, and states are counted down to −17 eV. A shell may have gaps between its marks, so its centre is a mean and needn't be a level. Weight in a distant band can pull a mark far out, and the centre too.", "Densities of states are of both spins, and are converged to about 5%, except beside narrow peaks and in dips. Those at the Fermi level are averaged over about 0.1 eV, so beside a steep edge they take in its tail.", "The rest of the states lies in shells that aren't named, such as most elements' outer s, or in no orbital, as between the atoms. Most metals' empty p shells aren't projected on, so their neighbours' counts and shares take in part of that weight.", "The d shell of Sc is wide enough to take in part of the neighbours' states, so its weight in the filled states and at the Fermi level can be too high."], "values": {"filled_shells": {"Sc 3d": {"electrons_per_atom": 1.7, "centre_eV": -1.15, "lower_mark_eV": -4.4, "upper_mark_eV": -0.2}, "Ga 4s": {"electrons_per_atom": 1.2, "centre_eV": -6.34, "lower_mark_eV": -8.1, "upper_mark_eV": -3.4}, "Ga 4p": {"electrons_per_atom": 2.7, "centre_eV": -1.88, "lower_mark_eV": -5.0, "upper_mark_eV": -0.5}}, "states_at_the_fermi_level_per_eV_per_atom": 0.67, "mean_states_per_eV_per_atom_in_ranges_from_the_fermi_level": {"−1.5 to 0 eV": 0.88, "−0.3 to 0 eV": 0.98, "0 to 0.3 eV": 0.63, "0 to 1.5 eV": 0.84}, "shares_at_the_fermi_level_percent": {"Sc 3d": 74, "Ga 4p": 17, "the rest": 8}, "states_at_the_fermi_level_per_eV_per_atom_of_its_element": {"Sc 3d": 0.83, "Ga 4s": 0.005, "Ga 4p": 0.29}}, "structure": {"cell": {"a": 7.277, "c": 3.883}, "sites": [["Sc", "2a", 0, 0, 0], ["Sc", "4h", 0.1758, 0.6758, 0.5], ["Ga", "4g", 0.3767, 0.8767, 0]], "relaxed_in": "r²SCAN", "starting_structure": "a calculated one from the Alexandria database"}, "ground_state": {"method": "r²SCAN", "program": "our DFT code", "energy_above_hull_meV_per_atom": 47, "magnetic_order": "none"}, "notes_on_the_results": {"notes": ["Within 1.5 eV of the Fermi level the density of states, per eV and atom and averaged over about 0.1 eV, is highest (1.38) at +0.50 eV. It stays above half of that from +0.23 to +1.18 eV. Within 1.5 eV of the Fermi level it is lowest (0.40) at the upper end of that range.", "The remaining notes are on the crystal's structure and ground state.", "The crystal lies 47 meV per atom above another structure of this formula, a measured one (COD 1522457) in space group I4/mcm."]}, "run_times": {"this_property": ["Our DFT code, r²SCAN single point with density of states (10 atoms, 225 k-points, 1,377-point k-mesh for the density of states): 15 s on 16 vCPUs (AMD EPYC)."]}}